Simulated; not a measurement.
{"formula": "SnO", "space_group": "P4/nmm", "property": "point defect", "of": {"defect": "Sn vacancy"}, "method": {"name": "r²SCAN+rVV10 supercell at one k-point, searched from several starting structures in PBEsol, corrected for its size, and set against HSE06's band edges, with the energies of the states that are stable or nearly so from a larger supercell of 100 atoms", "program": "VASP 6.6.1, with our DFT code for the band edges and the permittivity, and pydefect 0.10.1 for the correction", "known_error": "This sort of defect wasn't checked systematically, but donors' levels deeper than 0.1 eV were 0.4 eV from measured ones on average, and anion vacancies' 0.6 eV; formation energies were 0.5 eV off for Schottky and Frenkel pairs, nearly all in halides, and a like calculation of neutral oxygen vacancies was 0.8 eV off; those tests had no larger supercell and no host whose gap r²SCAN closes."}, "notes": ["At a charge of 0 or above, the vacancy's holes can bond the anions around it in many ways. So further starting structures brought those anions together, or moved one towards the empty site. The most promising new structures, if any, were also relaxed in r²SCAN+rVV10, and count where it finds them clearly lower. A still lower one isn't ruled out.", "O₂ is taken as no richer than at 1000 K and 1 bar, and all else is at 0 K.", "The values leave out spin–orbit coupling."], "caution": "Some of these results are doubtful; see the notes after them.", "structure": {"origin_choice": 2, "cell": {"a": 3.794, "c": 4.767}, "sites": [["Sn", "2c", 0.25, 0.25, 0.2403], ["O", "2a", 0.75, 0.25, 0]], "relaxed_in": "r²SCAN+rVV10", "starting_structure": "a measured one from the Crystallography Open Database"}, "values": {"host_band_gap_eV": 0.27, "stable_charges": [-1, -2], "further_charges_may_be_stable": true, "transition_levels": [{"charges": "-1/-2", "above_valence_band_eV": null, "below_conduction_band_eV": null}], "formation_energy_with_fermi_level_at_valence_band_top_eV": {"-1": null, "-2": 1.82}, "formation_energy_with_fermi_level_in_mid_gap_eV": null, "growth_for_these_energies": {"favours_the_defect": "most", "chemical_potentials_from_elements_at_0_K_eV": {"Sn": 0.0}, "in_equilibrium_with": ["the phases into which the crystal would decompose, in its place", "elemental Sn"]}}, "ground_state": {"method": "r²SCAN+rVV10", "program": "our DFT code", "energy_above_hull_meV_per_atom": 39, "magnetic_order": "none"}, "notes_on_the_results": {"notes": ["Charges from +2 to −2 were calculated, in a supercell of 48 atoms whose images lie 9.7 Å apart. There, at one mean-value k-point, away from Γ, VASP relaxed 20 defect structures with PBEsol, and then, with r²SCAN+rVV10, the best at each charge that the defect held. A relaxation stops, often at its first step in the second functional, once it is predicted to gain under 4 meV more in the first or 8 meV in the second, and that gain is counted. One that runs out of steps may have up to 50 meV left. The size correction (after Kumagai and Oba) uses a static permittivity of 12 to 22 by axis, from our DFT code's perturbation theory with r²SCAN. That functional gives this crystal next to no gap, so the permittivity is a rough one, from a coarse k-mesh that avoids the points of high symmetry.", "Aligned by the mean electrostatic potential, HSE06's valence-band top lies 0.16 eV below r²SCAN+rVV10's, and its conduction-band bottom 0.09 eV above r²SCAN+rVV10's, whose gap is 0.02 eV with the supercell's settings. Since its bands meet or nearly do, r²SCAN+rVV10's edges needn't be the same states as HSE06's, so whatever rests on them is rough. Unless it is said below, a deep level stays put while those edges move, so its depth changes by that edge's shift.", "With r²SCAN+rVV10, VASP also relaxed the states that are stable or nearly so in a larger supercell, of 100 atoms whose images lie 12.3 Å apart, and corrected them likewise. That changed their energies by +0.05 eV at −2. The results include those changes, while the structures and any other state's energy are the first cell's. Counting from the valence-band top, the first cell alone gave (0/−1) not settled; (−1/−2) not settled.", "The level (−1/−2) isn't settled: at a charge of −1, no state was found that holds its hole, but with a calculated band mass of 2.6 free-electron masses that would be bound too tightly for a hydrogen-like model. It isn't known whether the defect can turn positive.", "At a charge of −2, its 4 nearest O (at first 2.22 Å away) move about 0.2 Å outwards.", "These energies put the crystal 39 meV per atom above its competing phases of other formulas, so it is taken as level with them, which narrows the chemical potentials' range or fixes them.", "These further numbers aren't settled. With a calculated band mass of 2.6 free-electron masses, a hydrogen-like model would bind the hole at a charge of −1 by roughly 0.43 eV, though it doesn't hold for so tight an orbit.", "Whether a charge more positive than −1 is stable isn't known, since that turns on an energy that this method can't give.", "These numbers aren't settled, and are only for information. With the Fermi level at the valence-band top, the formation energy came out at 1.46 eV or less at a charge of 0 and 1.57 eV or less at −1. A bound isn't a run's energy, but that of the next charge with a weakly bound carrier added. In mid-gap the formation energy came out at 1.44 eV or less.", "With so narrow a gap in r²SCAN the bands are far from parabolic, so the band mass is rough, and so is a shallow level's depth.", "The remaining notes are on the crystal's structure and ground state.", "Only estimates put some other structures of this formula higher, so one may still be lower. They rest partly on a stored DFT result in our DFT code's r²SCAN+rVV10, and partly on structures that a learned potential relaxed, and DFT didn't.", "The ground state's bands, in r²SCAN+rVV10, touch or overlap only slightly, and that functional can close a real gap."]}, "run_times": {"this_property": ["Our DFT code, r²SCAN single point, 2 runs (4 atoms): 3 s (150 k-points) and 3 s (588 k-points) on 4 vCPUs (AMD EPYC).", "Our DFT code, r²SCAN single point with band energies, 3 runs (4 atoms): from 3 s (320 k-points, bands at 12 k-points) to 4 s (320 k-points, bands at 175 k-points) on 4 vCPUs (AMD EPYC), summing to 10 s.", "Our DFT code, r²SCAN single point with band energies (4 atoms, 320 k-points, bands at 899 k-points): 4 s on 16 vCPUs (AMD EPYC).", "Our DFT code, HSE06 single point with band energies (4 atoms, 216 k-points, bands at 1 k-point): 10 s on 16 vCPUs (AMD EPYC).", "Our DFT code, r²SCAN DFPT permittivity and Born charges with their ground state (4 atoms, 108 k-points): 29 s on 4 vCPUs (AMD EPYC).", "Our DFT code, r²SCAN DFPT Γ-point phonons with their ground state (4 atoms, 108 k-points): 23 s on 4 vCPUs (AMD EPYC).", "pydefect, finite-size charge corrections, 17 runs: 2 to 3 s each on 4 vCPUs (AMD EPYC), summing to 44 s.", "Its runs, timed or not, include those on the perfect crystal, and any on an element, but not those behind its hull of competing phases."]}}